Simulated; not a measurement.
{"formula": "SrLa3Mg4", "space_group": "Pmmm", "property": "plasma frequency and Fermi velocity", "method": {"name": "r²SCAN", "program": "The DFT code and BoltzTraP2 26.3.1", "known_error": "In our tests on 28 metals, its plasma frequencies missed the measured ones by 13% in the median and were mostly too high, most of all in the magnets Fe and FeSn, at 1.7 and 2.6 times the measured."}, "notes": ["BoltzTraP2 interpolated the bands from 2448 irreducible k-points. The sums over the Fermi surface are at 300 K, without spin–orbit coupling. The plasma frequency is Drude's, unscreened. All electrons are taken to have one mean free path λ, which isn't calculated. Correlations that make electrons heavier are left out."], "structure": {"cell": {"a": 4.02, "b": 5.714, "c": 11.402}, "sites": [["Sr", "1a", 0, 0, 0], ["La", "1c", 0, 0, 0.5], ["La", "2r", 0, 0.5, 0.255], ["Mg", "1f", 0.5, 0.5, 0], ["Mg", "1h", 0.5, 0.5, 0.5], ["Mg", "2s", 0.5, 0, 0.257]], "relaxed_in": "r²SCAN", "starting_structure": "a calculated one from the Alexandria database"}, "values": {"plasma_frequency_eV": 2.38, "rms_fermi_velocity_1e5_m_per_s": 2.8, "resistivity_times_mean_free_path_1e-16_ohm_m2": 26.2, "lowest_plasma_frequency_eV": 2.17, "highest_plasma_frequency_eV": 2.49, "resistivity_times_mean_free_path_along_best_axis_1e-16_ohm_m2": 23.9, "resistivity_times_mean_free_path_along_worst_axis_1e-16_ohm_m2": 29.2}, "ground_state": {"method": "r²SCAN", "program": "dft", "energy_above_hull_meV_per_atom": 26, "magnetic_order": "none"}, "notes_on_the_results": {"notes": ["The plasma frequency is 2.49 eV along a, 2.47 along c and 2.17 along b, with a root mean square of 2.38. On their own k-mesh, these sums have 0.91 states per eV and atom at the Fermi level.", "The resistivity times λ is 23.9 × 10⁻¹⁶ Ω m² along c, 26.0 along a and 29.2 along b, with a harmonic mean of 26.2."]}, "run_times": {"this_property": ["r²SCAN single point with band energies (8 atoms, 180 k-points, bands at 64 k-points): 22 s on 4 vCPUs (AMD EPYC).", "r²SCAN single point with band energies, 8 runs (8 atoms, 180 k-points): from 14 s (bands at 150 k-points) to 72 s (bands at 2,448 k-points) on 16 vCPUs (AMD EPYC), summing to 3.8 min.", "BoltzTraP2, band interpolation and Boltzmann transport, 5 runs (8 atoms, 9 bands): from 3 s (150 irreducible k-points) to 46 s (2,448 irreducible k-points) on 4 vCPUs (AMD EPYC), summing to 62 s.", "Together these used 66 vCPU-minutes."]}}